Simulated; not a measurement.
{"formula": "CaMgRh", "space_group": "P-62m", "property": "optical response and colour of a metal", "method": {"name": "r²SCAN", "program": "dft", "known_error": "In our tests on 21 metals, its reflectance near 633 nm missed the measured one by 4 percentage points in the median, but by 19 to 28 in copper, TiN and AuAl₂, and in an earlier test by 38 in VN."}, "notes": ["The spectrum is that of independent particles, without local fields or spin–orbit coupling. The free electrons' damping isn't calculated, but taken as 0.1 eV. The transitions between bands are smeared by 0.1 eV, and their lifetimes, which would smooth peaks and dips, are left out.", "A reflectance is a flat surface's at normal incidence, and the colour is that of its mirror reflection in daylight. They and ε are means over polarisations. The film is free-standing and has that mean ε, and the sunlight is AM1.5G. The sphere is far smaller than the wavelength, and a value for a range is a mean over photon energy. The dip is the lowest clear local minimum from 390 to 750 nm, and its place is only rough.", "The lowest plasmon is taken as the first energy at which ε₁ rises through zero with an ε₂ under 2, or under 5 if that zero is sharp. The strongest peak of energy loss can lie far higher."], "structure": {"cell": {"a": 7.134, "c": 4.267}, "sites": [["Ca", "3f", 0.4171, 0, 0], ["Mg", "3g", 0.7561, 0, 0.5], ["Rh", "1a", 0, 0, 0], ["Rh", "2d", "1/3", "2/3", 0.5]], "relaxed_in": "r²SCAN", "starting_structure": "a calculated one from the Alexandria database"}, "values": {"unscreened_plasma_energy_of_free_electrons_eV": 3.16, "least_unscreened_plasma_energy_over_polarisations_eV": 3.11, "polarisation_of_plasmon_and_onset": "none, as they are those of the mean ε", "lowest_plasmon_eV": 7.76, "interband_onset_eV": null, "reflectance_percent": {"450 nm": 58, "550 nm": 55, "633 nm": 60, "650 nm": 62}, "permittivity_at_633_nm": {"ε1": -6.3, "ε2": 14}, "dip_in_reflectance": {"wavelength_nm": 390, "reflectance_percent": 53}, "interband_ε2": {"0.5 eV": 64, "0.75 eV": 55, "1 eV": 36, "1.25 eV": 37, "1.5 eV": 27, "2 eV": 14, "3 eV": 9.2, "5 eV": 3.2}, "plasmonic_quality_−ε1/ε2_at_633_nm": 0.44, "colour_CIELAB": {"L*": 80, "a*": 4, "b*": -1, "C*": 4}, "sunlight_absorbed_by_an_opaque_piece_percent": 37, "daylight_through_a_10_nm_film_percent": 30, "width_of_hyperbolic_range_eV": 0.0, "absorption_of_a_small_sphere_in_water_um2_per_um3": {"400 to 700 nm": 21, "700 to 1350 nm": 4.6}, "mean_interband_ε2_from_800_to_2500_nm": 43}, "ground_state": {"method": "r²SCAN", "program": "dft", "energy_above_hull_meV_per_atom": 20, "magnetic_order": "none"}, "notes_on_the_results": {"notes": ["The free electrons' plasma energy is 3.16 eV (3.1 across c and 3.3 along c). With the transitions between bands, the lowest plasmon lies at 7.76 eV, where the mean ε₁ rises through zero and ε₂, with the free electrons' part, is 1.7. By axis, the lowest plasmons are: 7.71 eV (a zero at 0.36 eV is too damped) across c and none under 8 eV (a zero at 1.23 eV is too damped) along c.", "Up to 8 eV, the mean ε₂ of the transitions between bands has a local peak of 3.8 at 5.2 eV. It is already over 1 at 0.3 eV, the lowest energy that is looked at, so no onset is given. A clear window, in which it stays under 1 just above the plasmon, is looked for only where the plasmon lies under 5 eV.", "At 633 nm, depending on the polarisation, it reflects 63% across c and 55% along c, a contrast of 8 points.", "Between 0.5 and 5 eV, a small sphere of it in water absorbs with its most prominent peak at 4.50 eV, where its cross-section for each volume is 168 μm² per μm³ and ε is −2.8 + 2.6i for the polarisation that absorbs most. The sphere's plasmon needs ε₁ near −3.5 and a small ε₂.", "From 1.24 eV to 1.59 eV, ε₁ is negative for one polarisation and positive for another, and that is the widest of several such stretches. But to count as hyperbolic it has to be larger in size than ε₂ in both, and no such range is 0.05 eV wide. Within that stretch it comes nearest at 1.44 eV, where ε is −19 + 33i across c and 4.8 + 23i along c.", "The remaining notes are on the crystal's structure and ground state.", "Another structure of this formula, one from OQMD in space group Pnma, lies 13 meV per atom below the crystal."]}, "run_times": {"this_property": ["r²SCAN single point with independent-particle optics (9 atoms, 360 k-points, 141 bands, k·p interpolation between the k-points): 84 s on 4 vCPUs (AMD EPYC)."]}}